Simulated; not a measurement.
{"formula": "Nb5Si3", "space_group": "I4/mcm", "property": "surface energy and work function", "of": {"face": "(1 1 0)", "terminations": ["2 Nb, with Si at 0.88 Å beneath it as cut", "Nb2Si2, with 2 Nb at 1.46 Å beneath it as cut"]}, "method": {"name": "r²SCAN on a slab", "program": "dft", "known_error": "In our r²SCAN tests, work functions were 0.2 eV too low on average and up to 0.7 (37 faces of 16 crystals), and five elements' mean surface energies within 21% of measurement; compounds' are untested."}, "notes": ["The surface stress is rough: in our test on one face of a metal, it went from 0.8 to 1.9 N/m with the mesh and the thickness.", "The cut breaks 27.8 Nb–Nb (2.91 to 3.19 Å) and 27.8 Nb–Si (2.66 to 2.93 Å) bonds per nm², for the two new faces together.", "The slab's two sides differ, so its energy and stress are their means, and any pair of numbers is in the order of the terminations.", "The slab is bare and stoichiometric. A learned potential (PET-OMat) chose its cut and starting positions, from which r²SCAN relaxed it, with its middle held. A reconstruction may have been missed, and no other thickness was tried.", "The remaining notes are on the crystal's structure and ground state.", "A real form can lie above another if it is made at high pressure or temperature. DFT can also misrank two forms, as r²SCAN puts rutile above anatase, and hcp Co above bcc."], "caution": "The crystal's structure or ground state is in some doubt; see the notes after the results.", "structure": {"cell": {"a": 10.05, "c": 5.063}, "sites": [["Nb", "4b", 0, 0.5, 0.25], ["Nb", "16k", 0.0761, 0.219, 0], ["Si", "4a", 0, 0, 0.25], ["Si", "8h", 0.1645, 0.6645, 0]], "relaxed_in": "r²SCAN", "starting_structure": "a measured one from the Crystallography Open Database", "slab": {"atoms": 32, "thickness_A": 14.2, "surface_cell": {"a": 5.06, "b": 7.54, "gamma": 70.4}}}, "values": {"mean_surface_energy_J_per_m2": 2.62, "work_function_eV": [3.96, 4.31], "mean_tensile_surface_stress_averaged_over_directions_N_per_m": 2.8, "outer_atoms_move_out_from_slab_middle_A": [{"Nb": -0.11}, {"Nb": -0.13, "Si": -0.11}]}, "ground_state": {"method": "r²SCAN", "program": "dft", "energy_above_hull_meV_per_atom": 44, "magnetic_order": "none"}, "notes_on_the_results": {"notes": ["The remaining notes are on the crystal's structure and ground state.", "The crystal lies 44 meV per atom above another structure of this formula, a measured one (COD 1528784) in space group I4/mcm too but with its atoms arranged differently."]}, "run_times": {"this_property": ["The learned potential PET-OMat, first guess at the structure, which DFT may not use (16 atoms): 15 s on 4 vCPUs (AMD EPYC).", "The learned potential PET-OMat, screening and relaxations of candidate slabs, 4 runs (at most 112 atoms): from 64 s (1 face) to 2.1 min (12 faces) on 16 vCPUs, summing to 5.6 min.", "r²SCAN relaxation in a fixed cell, 3 runs (cell with vacuum): from 34 s (32 atoms, 64 k-points, 6 steps) to 69 s (48 atoms, 32 k-points, 5 steps) on 16 vCPUs (AMD EPYC), summing to 2.8 min.", "r²SCAN single point, 5 runs: from 33 s (16 atoms, 1,210 k-points) to 66 s (48 atoms, 64 k-points, cell with vacuum) on 16 vCPUs (AMD EPYC), summing to 4.1 min.", "r²SCAN single point (16 atoms, 960 k-points): 2.8 min on 4 vCPUs (Intel Xeon Platinum 8259CL).", "Together these used 3.5 vCPU-hours.", "These runs were for 3 cuts of its faces together."]}}